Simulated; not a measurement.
{"formula": "La3Pd4", "space_group": "Cmcm", "property": "relaxed structure and formation energy", "method": {"name": "r²SCAN", "program": "dft", "known_error": "On alloys and other crystals with few anions or none in our tests, it missed measured formation enthalpies by 0.05 eV per atom and volumes by 1.5% on average. Its competing phases and elements may have used any of our builds. Put on one zero, their energies agreed within 0.13 meV per atom in nine of ten, but about one magnetic run in fifty ended in another state."}, "notes": ["A learned potential took the relaxation's first steps, and DFT finished it. No distortion of lower symmetry was looked for, except any that an order of spins or orbitals brings, so the crystal may be unstable against one.", "The hull is built from a list of measured and predicted phases of these elements, in the same method. Most of those were relaxed by a learned potential and then loosely by DFT, which in a few left the potential's cell as it was.", "In our tests the cohesive energies of 22 transition metals missed by 0.4 eV per atom on average, and a compound carries its elements' errors in proportion.", "The states at the Fermi level are averaged over about 0.1 eV.", "A label such as La1 counts that element's sites, in the structure's order."], "values": {"formation_energy_eV_per_atom": -0.843, "energy_above_hull_meV_per_atom": 22, "cohesive_energy_eV_per_atom": 4.87, "band_gap_eV": 0.0, "states_at_fermi_level_per_eV_per_atom": 0.64, "unenhanced_sommerfeld_coefficient_mJ_per_K2_per_mol_of_atoms": 1.51, "density_g_per_cm3": 8.4, "volume_Å3_per_atom": 23.79, "magnetic_order": "none", "dimensions_of_bonding": 3, "is_polar": false, "nearest_neighbours_Å": {"Pd–Pd": 2.86, "La–Pd": 2.96}, "neighbours": {"La1": "7 Pd (1 at 2.96, 4 at 3.07 and 2 at 3.15 Å) and 6 La (2 at 3.75 and 4 at 3.97 Å) [2 more Pd at 3.87 Å]", "La2": "8 Pd at 3.02 to 3.17 Å and 7 La at 3.75 to 4.09 Å [1 more Pd at 3.93 Å]", "Pd1": "4 Pd at 2.90 Å and 4 La at 3.02 Å", "Pd2": "2 Pd at 2.86 Å and 7 La (1 at 2.96, 2 at 3.15 and 4 at 3.17 Å)", "Pd3": "3 Pd (1 at 2.86 and 2 at 2.90 Å) and 6 La at 3.02 to 3.11 Å"}, "lowest_mixture_of_other_formulas": [{"formula": "La3Pd5", "space_group": "Fdd2", "share_of_atoms": 0.571, "formation_energy_eV_per_atom": -0.879, "structure_is_by_analogy": true}, {"formula": "LaPd", "space_group": "Cmcm", "share_of_atoms": 0.429, "formation_energy_eV_per_atom": -0.844, "structure_is_from": "the Materials Project"}], "energy_above_that_mixture_meV_per_atom": 22}, "structure": {"cell": {"a": 4.091, "b": 10.714, "c": 15.197}, "sites": [["La", "4c", 0, 0.0689, 0.25], ["La", "8f", 0, 0.341, 0.0945], ["Pd", "4a", 0, 0, 0], ["Pd", "4c", 0, 0.7922, 0.25], ["Pd", "8f", 0, 0.377, 0.6043]], "relaxed_in": "r²SCAN", "before_relaxation": {"source": "a calculated one from the Alexandria database", "space_group": "Cmcm", "cell": {"a": 4.077, "b": 10.828, "c": 15.261}, "sites": [["La", "4c", 0, 0.0676, 0.25], ["La", "8f", 0, 0.3404, 0.0948], ["Pd", "4a", 0, 0, 0], ["Pd", "4c", 0, 0.7921, 0.25], ["Pd", "8f", 0, 0.3771, 0.6047]]}}, "notes_on_the_results": {"notes": ["The formation energy is relative to double hcp La and fcc Pd (ferromagnetic in r²SCAN, unlike the real metal; the moments lower that metal by about 10 meV per Pd atom).", "Another structure of this formula, one from the Materials Project in space group R-3, lies 13 meV per atom below the crystal. That structure has a formation energy of −0.856 eV per atom and 23.5 Å³ per atom, and is listed with 14 atoms in its primitive cell. On its own mesh of k-points, that structure's gap is zero in r²SCAN. The Materials Project or the COD lists a sample in that space group.", "No lower state came from starting with parallel or opposed spins."]}, "run_times": {"relaxation_and_ground_state": ["The learned potential PET-MAD, first guess at the structure, which DFT may not use (14 atoms): 15 s on 4 vCPUs (AMD EPYC).", "r²SCAN single point, 3 runs (14 atoms): from 26 s (120 k-points, light settings) to 61 s (40 k-points, spin-polarised) on 4 vCPUs (Intel Xeon), summing to 2.0 min.", "r²SCAN single point, 9 runs: from 7 s (14 atoms, 120 k-points, spin-polarised, light settings) to 46 s (28 atoms, 90 k-points, spin-polarised, light settings) on 16 vCPUs, summing to 2.7 min.", "r²SCAN relaxation (14 atoms, 120 k-points, 6 steps): 15 s on 16 vCPUs (AMD EPYC).", "r²SCAN single point with band energies (14 atoms, 180 k-points, bands at 150 k-points): 21 s on 16 vCPUs (AMD EPYC).", "Together these used 62 vCPU-minutes."]}}